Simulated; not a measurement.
{"formula": "Ba4Zr3TiO12", "space_group": "P4/mmm", "property": "Seebeck coefficient against doping and temperature", "of": {"carriers": "holes"}, "method": {"name": "Boltzmann equation at a constant relaxation time, on HSE06's bands with spin–orbit coupling, as our own script fitted them to its levels and r²SCAN's", "program": "The DFT code and BoltzTraP2 26.3.1", "known_error": "In our only tests with gaps over 1 eV in r²SCAN, on three oxides and TiCoSb, whose gaps reach 2.2 eV, it fell short of all 14 measured coefficients, typically by a third. Our checks add no k-points between the lines that a note describes, so a value can occasionally be off by several times what they show, above all where many bands cross near an edge, as in a supercell."}, "notes": ["Each mass is that of one parabolic band with as many holes and the same conductivity or Seebeck coefficient.", "The values without an axis are for grains of all orientations side by side.", "While one sign of carrier conducts, the coefficient depends on how the relaxation time changes with energy, and not on its length. The second set of values has scattering in proportion to the density of states, which in doped crystals missed measurements by more, nearly always falling short, and sometimes had the wrong sign.", "Doping only moves the Fermi level in the static crystal's bands, which is crude at 10²¹ per cm³. Phonon drag and polarons are left out, and whether the crystal can be so doped or so heated isn't calculated.", "The remaining notes are on the crystal's structure and ground state.", "The gap in r²SCAN is typically 20 to 30% too narrow, by our tests."], "caution": "Some of these results are doubtful; see the notes after them.", "values": {"net_doping_per_cm3": [1e+18, 1e+19, 1e+20, 1e+21], "seebeck_coefficient_microvolt_per_K": {"300 K": [742, 544, 346, 154], "600 K": [807, 609, 411, 214], "900 K": [846, 647, 449, 252]}, "seebeck_coefficient_with_scattering_by_density_of_states_microvolt_per_K": {"300 K": [722, 524, 330, 158], "600 K": [802, 603, 405, 209], "900 K": [830, 632, 433, 234]}, "seebeck_coefficient_by_axis_microvolt_per_K": {"a": {"300 K": [760, 562, 364, 168], "600 K": [816, 618, 419, 220], "900 K": [847, 649, 450, 251]}, "c": {"300 K": [673, 475, 275, 66], "600 K": [739, 540, 342, 153], "900 K": [834, 636, 439, 261]}}, "conductivity_over_relaxation_time_1e18_per_ohm_m_s": {"300 K": [0.0099, 0.099, 0.98, 9.1], "600 K": [0.009, 0.09, 0.9, 8.8], "900 K": [0.0087, 0.087, 0.87, 8.6]}, "conductivity_over_relaxation_time_by_axis_1e18_per_ohm_m_s": {"a": {"300 K": [0.012, 0.12, 1.2, 12], "600 K": [0.012, 0.12, 1.2, 12], "900 K": [0.012, 0.12, 1.2, 12]}, "c": {"300 K": [0.0063, 0.063, 0.6, 3.9], "600 K": [0.0031, 0.031, 0.3, 2.4], "900 K": [0.0025, 0.025, 0.24, 2.2]}}, "fermi_level_below_the_valence_band_top_eV": {"300 K": [-0.16, -0.1, -0.04, 0.03], "600 K": [-0.37, -0.25, -0.13, 0.0], "900 K": [-0.6, -0.42, -0.24, -0.05]}, "conductivity_mass_in_electron_masses": {"300 K": [2.9, 2.9, 2.9, 3.1], "600 K": [3.1, 3.1, 3.1, 3.2], "900 K": [3.2, 3.2, 3.3, 3.3]}, "seebeck_mass_in_electron_masses": {"300 K": [6.8, 6.8, 6.8, 6.3], "600 K": [5.7, 5.7, 5.7, 5.4], "900 K": [5.1, 5.1, 5.1, 4.9]}, "highest_power_factor_over_relaxation_time_1e10_W_per_m_K2_s": {"300 K": 22, "600 K": 40, "900 K": 54}, "doping_at_that_power_factor_per_cm3": {"300 K": 8e+20, "600 K": 1e+21, "900 K": 1e+21}, "seebeck_coefficient_at_that_power_factor_microvolt_per_K": {"300 K": 172, "600 K": 214, "900 K": 252}, "gap_of_these_bands_eV": 3.31}, "structure": {"cell": {"a": 4.165, "c": 16.566}, "sites": [["Ba", "2g", 0, 0, 0.1278], ["Ba", "2g", 0, 0, 0.3831], ["Zr", "1c", 0.5, 0.5, 0], ["Zr", "2h", 0.5, 0.5, 0.2546], ["Ti", "1d", 0.5, 0.5, 0.5], ["O", "2e", 0, 0.5, 0.5], ["O", "2f", 0, 0.5, 0], ["O", "2h", 0.5, 0.5, 0.1276], ["O", "2h", 0.5, 0.5, 0.3836], ["O", "4i", 0, 0.5, 0.2544]], "relaxed_in": "r²SCAN", "starting_structure": "a calculated one from the Materials Project"}, "ground_state": {"method": "r²SCAN", "program": "dft", "energy_above_hull_meV_per_atom": 12, "magnetic_order": "none"}, "notes_on_the_results": {"notes": ["The bands are r²SCAN's, corrected by a fit to HSE06's own levels at 36 k-points. Near the edges the fit misses a point that is left out of it by about 5 meV, on average.", "The bands have a gap of 3.31 eV, against a gap of 2.23 eV in r²SCAN with spin–orbit coupling.", "The sums count the calculated bands' states within 1.2 eV of the band edges, with BoltzTraP2's limit on the Fermi function's argument (fd._FD_XMAX) set to 60. For the second set, our script finds the mean squared velocity at each energy in bins of 0.005 meV, on up to eight randomly shifted k-meshes.", "BoltzTraP2 interpolated the bands from 210 k-points that symmetry leaves distinct, and misses further points near the edges by about 2 meV. The crystal's lattice planes lie up to 16.6 Å apart, so each k-point near a band edge was put on a line of 12 across the zone, at right angles to those planes. As a check, the sums were repeated with lines of half as many, and with a Fourier series that is smoother from one line to the next, each time with other random shifts. That changes the given tables of Seebeck coefficients and conductivities by 3% or less, with a coefficient's size taken as at least 86 μV/K and at most 500.", "The highest power factor is sought among the dopings of 10¹⁷ to 10²¹ per cm³ that give the coefficient the carriers' own sign, and leave the Fermi level within 0.5 eV of the gap. At 600 and 900 K it is still rising at one of those limits."]}, "run_times": {"this_property": ["r²SCAN+SOC single point with band energies, 6 runs (20 atoms, 32 k-points): from 12 s (bands at 6 k-points) to 2.6 min (bands at 74 k-points) on 16 vCPUs, summing to 7.0 min.", "Gaussian-process model of a hybrid's correction to the bands, 3 runs: 1 to 2 s each on 4 vCPUs (AMD EPYC), summing to 5 s.", "HSE06+SOC single point with band energies, 3 runs (20 atoms, 16 k-points, light settings): from 79 s (bands at 9 k-points) to 1.9 min (bands at 12 k-points) on 32 vCPUs (AMD EPYC), summing to 4.7 min.", "BoltzTraP2, band interpolation and Boltzmann transport, 3 runs (20 atoms, 17 bands): from 25 s (210 irreducible k-points) to 28 s (120 irreducible k-points) on 4 vCPUs (AMD EPYC), summing to 79 s.", "Together these used 4.4 vCPU-hours."]}}